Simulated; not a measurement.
{"formula": "Ga3Al2P3S3", "space_group": "Pmm2", "property": "surface energy and band edges", "of": {"face": "(1 3 2)", "terminations": ["AlS (out of Ga3Al2P3S3), with Ga3Al2P3S3 at 1.83 Å beneath it as cut", "Ga3AlP3S2 (out of Ga3Al2P3S3), with Ga3Al2P3S3 at 1.89 Å beneath it as cut"]}, "method": {"name": "r²SCAN on a slab", "program": "dft"}, "notes": ["The cut shares one plane's atoms unevenly between the two sides, and a face that ends in a whole plane can have very different values.", "The cut breaks 4.1 Ga–P (2.34 to 2.36 Å), 1.6 Al–P (2.39 Å), 1.6 Al–S (2.32 Å) and 0.8 Ga–S (2.32 Å) bonds per nm², for the two new faces together.", "The slab's two sides differ, so its energy and stress are their means, and any pair of numbers is in the order of the terminations.", "The slab is bare and stoichiometric. A learned potential (PET-OMat) chose its cut.", "The remaining notes are on the crystal's structure and ground state.", "The gap in r²SCAN is typically 20 to 30% too narrow, by our tests."], "caution": "Some of these results are doubtful; see the notes after them.", "values": {"mean_surface_energy_J_per_m2": null, "ionisation_energy_eV": null, "electron_affinity_eV": null}, "structure": {"cell": {"a": 3.784, "b": 11.364, "c": 5.423}, "sites": [["Ga", "1a", 0, 0, 0], ["Ga", "2h", 0.5, 0.1678, 0.492], ["Al", "2g", 0, 0.344, 0.9824], ["P", "1c", 0.5, 0, 0.7445], ["P", "2g", 0, 0.1737, 0.2393], ["S", "1b", 0, 0.5, 0.2175], ["S", "2h", 0.5, 0.3362, 0.7348]], "relaxed_in": "r²SCAN", "starting_structure": "a calculated one, made by putting other elements into a structure from the Materials Project or the Crystallography Open Database and relaxing it with the learned potential PET-OMat", "slab": {"atoms": 99, "thickness_A": 17.1, "surface_cell": {"a": 9.31, "b": 13.15, "gamma": 90.4}}}, "ground_state": {"method": "r²SCAN", "program": "dft", "energy_above_hull_meV_per_atom": 37, "magnetic_order": "none"}, "notes_on_the_results": {"notes": ["As cut, the slab has an electric field inside, from a polar cut or from charge that passes between its sides, and it wasn't relaxed. Another termination of this face needn't have one. Such a field tilts a slab's levels, and makes its energy depend on its thickness. So its figures are unreliable, and none is given as a value."], "on_the_method": {"known_error": "None applies, since it gives no value."}}, "run_times": {"this_property": ["The learned potential PET-OMat, first guess at the structure, which DFT may not use (11 atoms): 11 s on 4 vCPUs (Intel Xeon).", "The learned potential PET-OMat, screening and relaxations of candidate slabs, 5 runs (at most 128 atoms): from 35 s (1 face) to 6.0 min (13 faces) on 16 vCPUs, summing to 11 min.", "r²SCAN single point, 9 runs: from 6 s (11 atoms, 12 k-points, cell with vacuum) to 20 s (22 atoms, 24 k-points, cell with vacuum) on 4 vCPUs (AMD EPYC), summing to 1.8 min.", "r²SCAN single point, 19 runs: from 17 s (66 atoms, 6 k-points, cell with vacuum) to 5.6 min (99 atoms, 30 k-points, cell with vacuum) on 16 vCPUs, summing to 30 min.", "r²SCAN relaxation in a fixed cell (11 atoms, 15 k-points, cell with vacuum, 5 steps): 10 s on 4 vCPUs (AMD EPYC).", "r²SCAN relaxation in a fixed cell (22 atoms, 15 k-points, cell with vacuum, 5 steps): 12 s on 16 vCPUs (Intel Xeon).", "r²SCAN single point with band energies (22 atoms, 24 k-points, bands at 33 k-points, cell with vacuum): 15 s on 16 vCPUs (AMD EPYC).", "r²SCAN single point with band energies, 2 runs (11 atoms, bands at 1 k-point): 7 s (36 k-points) and 7 s (32 k-points) on 4 vCPUs (AMD EPYC).", "HSE06 single point with band energies (11 atoms, 36 k-points, bands at 4 k-points): 9 s on 16 vCPUs (AMD EPYC).", "HSE06 single point (11 atoms, 12 k-points, cell with vacuum): 12 s on 16 vCPUs (AMD EPYC).", "Together these used 11 vCPU-hours.", "These runs were for 9 cuts of its faces together."]}}